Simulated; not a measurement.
{"formula": "FeRu5Ga4", "space_group": "P4/mmm", "property": "relaxed structure and formation energy", "method": {"name": "r²SCAN", "program": "dft", "known_error": "On magnetic metals in our tests, it missed measured formation enthalpies by 0.08 eV per atom and volumes by 2% on average. Its competing phases and elements may have used any of our builds. Put on one zero, their energies agreed within 0.13 meV per atom in nine of ten, but about one magnetic run in fifty ended in another state."}, "notes": ["A learned potential took the relaxation's first steps, and DFT finished it. No distortion of lower symmetry was looked for, except any that an order of spins or orbitals brings, so the crystal may be unstable against one.", "The hull is built from a list of measured and predicted phases of these elements, in the same method. Most of those were relaxed by a learned potential and then loosely by DFT, which in a few left the potential's cell as it was.", "In our tests the cohesive energies of 22 transition metals missed by 0.4 eV per atom on average, and a compound carries its elements' errors in proportion.", "The states at the Fermi level are averaged over about 0.1 eV.", "A label such as Ru1 counts that element's sites, in the structure's order.", "Our list of phases has no other structure of this formula, so none was compared.", "r²SCAN puts the magnetic metals Cr, Fe and Co too low in energy beside many of their compounds, so one that has been made can seem unstable, most of all where that element is among its competing phases. In our tests, the formation energies of CoSb, Co₂P, Zr₂Co, HfCo₂, FeGe, FeSi and Cr₃Si lay about 0.1 to 0.2 eV per atom above measured ones, but those of Pt's alloys with Cr or Fe (CrPt₃, FePt, FePt₃ and Fe₃Pt) lay about as far below.", "r²SCAN can give a metal moments that are too large, or that the real one lacks, and can choose the wrong order."], "values": {"formation_energy_eV_per_atom": -0.266, "energy_above_hull_meV_per_atom": 24, "cohesive_energy_eV_per_atom": 5.02, "band_gap_eV": 0.0, "states_at_fermi_level_per_eV_per_atom": 0.85, "unenhanced_sommerfeld_coefficient_mJ_per_K2_per_mol_of_atoms": 2.01, "density_g_per_cm3": 10.44, "volume_Å3_per_atom": 13.37, "magnetic_order": "antiferromagnetic", "kind_of_order_is_decided_in_this_method": true, "net_moment_μB_per_formula_unit": 0.0, "dimensions_of_bonding": 3, "is_polar": false, "nearest_neighbours_Å": {"Fe–Ru": 2.57, "Ru–Ga": 2.58}, "neighbours": {"Fe": "8 Ru at 2.57 Å, 2 Ga at 2.98 Å and 4 Fe at 2.99 Å", "Ru1": "8 Ga at 2.59 Å and 6 Ru (4 at 2.99 and 2 at 3.01 Å)", "Ru2": "4 Fe at 2.57 Å, 4 Ga at 2.60 Å and 6 Ru (1 at 2.91, 4 at 2.99 and 1 at 3.01 Å)", "Ru3": "8 Ga (4 at 2.58 and 4 at 2.60 Å) and 6 Ru (4 at 2.99 and 2 at 3.01 Å)", "Ga1": "8 Ru (4 at 2.58 and 4 at 2.60 Å), 1 Fe at 2.98 Å and 5 Ga (4 at 2.99 and 1 at 3.00 Å)", "Ga2": "8 Ru (4 at 2.59 and 4 at 2.60 Å) and 6 Ga (4 at 2.99 and 2 at 3.00 Å)"}, "lowest_mixture_of_other_formulas": [{"formula": "FeRu4Ga3", "space_group": "I4/mmm", "share_of_atoms": 0.8, "formation_energy_eV_per_atom": -0.28, "structure_is_by_analogy": true}, {"formula": "RuGa2", "space_group": "Fddd", "share_of_atoms": 0.15, "formation_energy_eV_per_atom": -0.439, "structure_is_from": "the Materials Project"}, {"formula": "Ru", "share_of_atoms": 0.05}], "energy_above_that_mixture_meV_per_atom": 24}, "structure": {"cell": {"a": 2.99, "c": 14.953}, "sites": [["Fe", "1a", 0, 0, 0], ["Ru", "1d", 0.5, 0.5, 0.5], ["Ru", "2h", 0.5, 0.5, 0.0973], ["Ru", "2h", 0.5, 0.5, 0.2985], ["Ga", "2g", 0, 0, 0.1991], ["Ga", "2g", 0, 0, 0.3995]], "relaxed_in": "r²SCAN", "before_relaxation": {"source": "a calculated one from the Alexandria database", "space_group": "P4/mmm", "cell": {"a": 3.022, "c": 15.063}, "sites": [["Fe", "1a", 0, 0, 0], ["Ru", "1d", 0.5, 0.5, 0.5], ["Ru", "2h", 0.5, 0.5, 0.0961], ["Ru", "2h", 0.5, 0.5, 0.2978], ["Ga", "2g", 0, 0, 0.198], ["Ga", "2g", 0, 0, 0.3989]]}}, "notes_on_the_results": {"notes": ["The formation energy is relative to ferromagnetic bcc Fe, hcp Ru and α-Ga."]}, "run_times": {"relaxation_and_ground_state": ["The learned potential PET-OMat, first guess at the structure, which DFT may not use (10 atoms): 10 s on 4 vCPUs (AMD EPYC).", "r²SCAN single point, 8 runs (10 atoms): from 10 s (324 k-points, light settings) to 39 s (676 k-points, spin-polarised) on 4 vCPUs (AMD EPYC), summing to 2.7 min.", "r²SCAN single point, 9 runs (spin-polarised): from 11 s (20 atoms, 162 k-points, light settings) to 1.7 min (40 atoms, 180 k-points) on 16 vCPUs (AMD EPYC), summing to 5.5 min.", "r²SCAN relaxation, 2 runs (spin-polarised, 5 steps): 17 s (10 atoms, 288 k-points) and 65 s (40 atoms, 80 k-points) on 16 vCPUs (AMD EPYC).", "r²SCAN single point (20 atoms, 324 k-points, spin-polarised): 4.8 min on 32 vCPUs (AMD EPYC).", "r²SCAN single point with band energies (40 atoms, 180 k-points, bands at 114 k-points, spin-polarised): 3.3 min on 16 vCPUs (AMD EPYC).", "Together these used 5.5 vCPU-hours."]}}